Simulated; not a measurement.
{"formula": "C4H6O6Zn", "space_group": "P2_1/c", "property": "dielectric response", "method": {"name": "r²SCAN perturbation theory for the field, and r²SCAN+rVV10 finite displacements for the vibrations, at 0 K", "program": "dft"}, "notes": ["Harmonic stretches of bonds to H lie several per cent above the real ones.", "Any group that turns in the real crystal, and would add to the static permittivity, is held here in one orientation.", "The indices and the reflectance, at normal incidence, hold well below the gap and above the vibrations, and the polarisability is by Clausius and Mossotti's relation. A single permittivity is a mean over directions, and the single index and the reflectance follow from the mean electronic permittivity. The principal indices are listed lowest first, and the birefringence is their spread.", "Tensors have x along a and y in the plane of a and b, and a Born tensor is that of the atom at its site's listed position, with a row for each direction of the field. An element's sites are numbered in the structure's order.", "The listed frequencies are harmonic, at Γ and transverse, with each degenerate set given once. Stability away from Γ wasn't calculated.", "The remaining notes are on the crystal's structure and ground state.", "The gap in r²SCAN+rVV10 is typically 20 to 30% too narrow, by our tests."], "values": {"static_permittivity": 6.31, "electronic_permittivity": 2.84, "ionic_permittivity": 3.47, "refractive_index": 1.69, "principal_refractive_indices": [1.604, 1.668, 1.78], "birefringence": 0.176, "reflectance_below_the_gap": 0.065, "electronic_polarisability_Å3_per_formula_unit": 13.4, "static_permittivity_tensor": [[7.36, 0, -0.57], [0, 6.18, 0], [-0.57, 0, 5.4]], "electronic_permittivity_tensor": [[2.66, 0, -0.21], [0, 2.78, 0], [-0.21, 0, 3.08]], "born_charges_e": [{"site": "Zn", "mean": 2.39, "tensor": [[2.4, -0.34, -0.03], [0, 2.04, 0.26], [0.03, 0.27, 2.74]]}, {"site": "H1", "mean": 0.11, "tensor": [[0.15, -0.04, 0], [-0.05, 0.12, -0.03], [0.01, -0.02, 0.06]]}, {"site": "H2", "mean": 0.82, "tensor": [[0.35, -0.17, 0.22], [-0.14, 1.21, -0.88], [0.13, -0.55, 0.91]]}, {"site": "H3", "mean": 0.68, "tensor": [[0.47, 0.04, -0.38], [-0.06, 0.27, 0.17], [-0.29, -0.05, 1.31]]}, {"site": "C1", "mean": -0.24, "tensor": [[-0.18, -0.07, 0.26], [-0.06, -0.07, 0.29], [0.18, 0.17, -0.47]]}, {"site": "C2", "mean": 1.74, "tensor": [[1.1, 0.76, -0.49], [0.93, 2.03, -0.3], [-0.08, 0.51, 2.1]]}, {"site": "O1", "mean": -1.38, "tensor": [[-0.8, 0.1, 0.02], [0.28, -1.24, 0.46], [-0.14, 0.73, -2.1]]}, {"site": "O2", "mean": -1.5, "tensor": [[-1.06, -0.56, 0.29], [-0.65, -1.93, 0.14], [0.1, -0.2, -1.49]]}, {"site": "O3", "mean": -1.44, "tensor": [[-1.24, 0.23, 0.1], [0, -1.41, 0.52], [0.08, 0.16, -1.68]]}], "infrared_active_frequencies_cm-1": [42, 77, 77, 81, 91, 109, 136, 146, 152, 194, 199, 218, 231, 243, 245, 273, 303, 342, 358, 362, 383, 622, 622, 699, 700, 796, 796, 875, 876, 897, 915, 981, 986, 999, 1002, 1006, 1006, 1226, 1227, 1404, 1409, 1556, 1601, 1627, 1639, 2892, 2940, 3163, 3176, 3182, 3199], "permittivity_that_each_adds": [0.02, 0.14, 0.74, 0.01, 0.07, 0.23, 0.46, 0.03, 0.09, 0.3, 0.02, 0.12, 0.14, 0.03, 0.0, 0.12, 0.22, 0.01, 0.0, 0.07, 0.02, 0.0, 0.0, 0.09, 0.0, 0.02, 0.0, 0.01, 0.08, 0.0, 0.09, 0.01, 0.0, 0.0, 0.0, 0.0, 0.01, 0.0, 0.0, 0.07, 0.02, 0.08, 0.02, 0.0, 0.0, 0.04, 0.05, 0.03, 0.0, 0.0, 0.0], "other_optical_frequencies_cm-1": [103, 119, 140, 152, 168, 182, 191, 193, 201, 202, 241, 293, 352, 360, 420, 430, 483, 485, 648, 650, 760, 767, 876, 876, 884, 902, 916, 917, 983, 989, 1011, 1014, 1309, 1316, 1435, 1440, 1562, 1604, 1638, 1660, 1682, 1691, 2903, 3032, 3170, 3172, 3183, 3207], "highest_polar_longitudinal_frequency_cm-1": 3219}, "structure": {"cell": {"a": 3.319, "b": 10.155, "c": 8.812, "beta": 95.94}, "sites": [["Zn", "2a", 0, 0, 0], ["H", "4e", 0.1684, 0.1308, 0.5645], ["H", "4e", 0.4478, 0.2084, 0.9231], ["H", "4e", 0.5248, 0.6773, 0.3923], ["C", "4e", 0.0854, 0.0558, 0.4794], ["C", "4e", 0.1627, 0.0804, 0.3191], ["O", "4e", 0.0524, 0.5084, 0.7234], ["O", "4e", 0.335, 0.1869, 0.288], ["O", "4e", 0.502, 0.1396, 0.0051]], "relaxed_in": "r²SCAN+rVV10", "starting_structure": "a measured one from the Crystallography Open Database"}, "ground_state": {"method": "r²SCAN+rVV10", "program": "dft", "energy_above_hull_meV_per_atom": 121, "magnetic_order": "none"}, "notes_on_the_results": {"notes": ["Light that passes straight through the layers has indices of 1.604 and 1.780, which differ by 0.176.", "For a field straight across the layers the static permittivity is 6.18. Of the 3.47 that the ions add to the mean permittivity, 0.74 comes from the vibration at 77 cm⁻¹ (kinetic energy 46% Zn, 30% C and 22% O), 0.46 from that at 136 cm⁻¹ (45% Zn, 33% O and 20% C) and 0.30 from that at 194 cm⁻¹ (43% O and 42% C). The lowest vibration that adds 0.1 or more is at 77 cm⁻¹ (46% Zn, 29% O and 24% C), and adds 0.14. The polar vibrations' mean frequency, weighted by what each adds and taken over inverse squares, is 124 cm⁻¹.", "The lowest optical vibration's kinetic energy is 49% Zn, 36% O and 13% C, and the highest one's 93% H.", "The structure's symmetry forbids piezoelectricity."], "on_the_method": {"known_error": "In our tests against measurements, in r²SCAN, electronic permittivities of main-group and closed-shell compounds were typically 4% too high (65 crystals), and static ones under 20 were 4% off (85, mostly measured at room temperature), but no tested crystal was molecular or hydrogen-bonded."}}, "run_times": {"this_property": ["r²SCAN+rVV10 finite-difference Γ-point phonons with their ground state (34 atoms, 40 k-points): 3.1 min on 16 vCPUs (AMD EPYC).", "r²SCAN DFPT permittivity and Born charges with their ground state (34 atoms, 40 k-points, further k-points of its own for the field's response): 18 s on 16 vCPUs (AMD EPYC).", "Together these used 54 vCPU-minutes."]}}